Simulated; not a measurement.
{"material": "Os(0001) on MgCO₃(10−14) (calcite structure)", "family": "metal films on oxides and halides", "design": {"metal": "Os(0001)", "substrate": "MgCO3(10-14)"}, "interface": "Os(0001) on MgCO₃(10−14) (calcite structure)", "metal_structure": "hcp", "model": "A clean film on a clean face, at 0 K. It is strained to a common cell with at least six of its atoms to a layer, and never to a smaller one or a multiple of that, even where the two lattices match, so it usually meets the face at many different sites. The work of adhesion is the work to part them, or twice the metal's surface energy if that is less. The contact angle follows from it by the Young–Dupré equation.", "method": "r²SCAN+rVV10 with PAW at 450 eV, in the DFT code. The learned potential PET-MAD searched for the face's reconstruction and the film's placing, and DFT relaxed the lowest that it found, with the ceramic's lower half held and the film's outer layers rigid. There is no dipole correction. Each material's crystal and surface energy, and an insulator's band edges, were calculated once beforehand, and aren't among this design's timed runs.", "check_against_measurements": {"summary": "The work of adhesion was compared with published wetting, mostly read at second hand (Harding 1970, Ogino 1973, Li 1992, Gladkikh 2015, and others). Nearly all is of liquid drops, whose works were divided by 0.78, the median ratio of the liquids' measured tensions to the calculated surface energies. On 46 pairs, changes were 0.73 J/m² off, against 0.84 for predicting none, but changes of substrate alone were no better than predicting none, and Fe, Co and Ni on silica came out about 1 J/m² too low. So the least change is supported only for a change of metal. A single contact angle, fitted to all pairs, does better, at 0.60. Pairs that reacted in the laboratory were left out, though some are allowed here, such as Ti on MgO. The angle was not scored, and the height and the barrier are unchecked. Three pairs that were found later, on Y₂O₃ and BaTiO₃, were missed by 0.4 to 0.6 J/m², and leave those figures nearly as they are. Only 16 of the listed crystals were compared, so the rest are unchecked, as are films of Sb, Bi and compounds.", "properties": {"work of adhesion": {"bar": "missed, with an error in a change of 0.73 J/m² where at most 0.45 was allowed, and 73% of signs right where 80% were needed", "least_change_taken_as_resolved": "0.8 J/m²"}}, "failed": {"a work of adhesion's change between two substrates": "an error in a change of 0.68 J/m², against a bar of 0.45 and 0.60 for predicting no change"}}, "work_of_adhesion_J_per_m2": 0.64, "work_to_part_J_per_m2": 0.64, "work_to_part_before_sides_relax_J_per_m2": 0.82, "work_to_part_by_PET_MAD_J_per_m2": 0.27, "given_back_as_sides_relax_J_per_m2": {"film": 0.03, "ceramic": 0.14}, "contact_angle_degrees": 145, "metal_surface_energy_J_per_m2": 3.64, "ceramic_surface_energy_mean_of_both_faces_J_per_m2": 0.78, "first_layer_above_highest_ceramic_atom_angstrom": 2.28, "first_layer_to_nearest_ceramic_atom": {"Os–O": {"least_angstrom": 2.29, "mean_angstrom": 2.83, "film_atoms": 10, "film_atoms_near_the_least": 3, "near_means_within_angstrom": 0.35}, "Os–Mg": {"least_angstrom": 3.2, "mean_angstrom": 3.42, "film_atoms": 10, "film_atoms_near_the_least": 8, "near_means_within_angstrom": 0.35}, "Os–C": {"least_angstrom": 3.2, "mean_angstrom": 3.41, "film_atoms": 10, "film_atoms_near_the_least": 8, "near_means_within_angstrom": 0.35}}, "in_the_top_angstrom_of_a_cell_of_the_bare_face": "4 O, 2 C and 2 Mg", "area_angstrom2": 67.4, "film_principal_strains": [0.0668, -0.0219], "angle_as_laid_between_film_shortest_in_plane_bond_and_face_shortest_repeat_degrees": 32.2, "k_mesh": [6, 2, 1], "electron_barrier_with_HSE06_edges_eV": 2.82, "ceramic_HSE06_gap_on_its_mesh_eV": 7.18, "barrier_range_over_the_middle_atoms_eV": 0.23, "barrier_definition": "The bulk's HSE06 conduction edge, lined up on the electrostatic potential at the slab's middle atoms, less the slab's r²SCAN+rVV10 Fermi level. The range is the span of those atoms' line-ups. That span is between single sites of a thin, relaxed slab, and isn't the mean's error. In 173 test designs the innermost atoms alone moved the mean by at most about 0.25 eV.", "bulk_HSE06_and_r2SCAN_edges_seconds_on_16_CPUs": 46, "crystals": ["MgCO₃ is indexed in R-3c, with a = 4.626 Å, c = 14.847 Å, as DFT relaxed it. It started from the Crystallography Open Database's entry 9000971, which PET-MAD relaxed first."], "structure_relaxed_by_PET_MAD": {"cell_angstrom": [[-2.48, 3.904, 0.0], [-12.293, -7.809, 0.0], [0.0, 0.0, 29.449]], "elements": ["O", "O", "O", "O", "Mg", "Mg", "C", "C", "Mg", "Mg", "O", "O", "C", "C", "O", "O", "O", "O", "O", "O", "O", "O", "O", "O", "Mg", "Mg", "C", "C", "Mg", "Mg", "C", "C", "O", "O", "O", "O", "O", "O", "O", "O", "O", "O", "O", "O", "Mg", "Mg", "C", "C", "Mg", "Mg", "C", "C", "O", "O", "O", "O", "O", "O", "O", "O", "O", "O", "O", "O", "Mg", "Mg", "C", "C", "Mg", "Mg", "C", "C", "O", "O", "O", "O", "O", "O", "O", "O", "Os", "Os", "Os", "Os", "Os", "Os", "Os", "Os", "Os", "Os", "Os", "Os", "Os", "Os", "Os", "Os", "Os", "Os", "Os", "Os", "Os", "Os", "Os", "Os", "Os", "Os", "Os", "Os", "Os", "Os", "Os", "Os", "Os", "Os", "Os", "Os", "Os", "Os", "Os", "Os"], "positions_angstrom": [[-5.08, 0.361, 5.5], [-11.227, -3.544, 5.5], [-1.242, 1.107, 5.5], [-7.388, -2.798, 5.5], [-6.741, 1.158, 6.334], [-12.888, -2.746, 6.334], [-4.025, 0.232, 6.169], [-10.171, -3.673, 6.169], [-1.225, -0.736, 6.333], [-7.371, -4.64, 6.333], [-7.746, -0.684, 6.12], [-13.892, -4.589, 6.12], [-7.056, -1.788, 6.169], [-13.202, -5.692, 6.169], [-3.32, -0.862, 6.12], [-9.466, -4.767, 6.12], [-6.007, -1.824, 6.952], [-12.153, -5.728, 6.952], [-3.612, 1.196, 6.953], [-9.758, -2.708, 6.953], [-1.302, -0.053, 8.246], [-7.448, -3.957, 8.246], [-6.155, 0.797, 8.247], [-12.302, -3.108, 8.247], [-3.045, 0.823, 8.938], [-9.191, -3.082, 8.938], [-0.252, -0.156, 8.981], [-6.398, -4.06, 8.981], [-6.103, -1.153, 8.938], [-12.25, -5.058, 8.938], [-5.802, 1.791, 8.982], [-11.948, -2.114, 8.982], [-4.01, -1.031, 8.958], [-10.156, -4.935, 8.958], [-2.045, 2.665, 8.958], [-8.191, -1.239, 8.958], [-4.763, 1.694, 9.723], [-10.909, -2.211, 9.723], [-6.044, -3.079, 9.723], [-12.191, -6.983, 9.723], [-2.396, 0.455, 10.949], [-8.602, -3.465, 10.968], [-6.2, -0.445, 10.927], [-12.314, -4.336, 10.997], [-7.94, 0.448, 11.651], [-14.082, -3.465, 11.683], [-5.159, -0.536, 11.664], [-11.301, -4.44, 11.767], [-2.372, -1.51, 11.637], [-8.526, -5.421, 11.69], [-2.064, 1.418, 11.719], [-8.248, -2.49, 11.716], [-2.75, 2.503, 11.741], [-8.945, -1.408, 11.76], [-4.469, -1.619, 11.691], [-10.614, -5.53, 11.809], [-1.033, 1.301, 12.494], [-7.197, -2.587, 12.45], [-4.803, 0.46, 12.398], [-10.961, -3.453, 12.53], [-7.391, 0.103, 13.651], [-13.537, -3.894, 13.826], [-2.498, -0.843, 13.618], [-8.588, -4.718, 13.821], [-4.197, 0.099, 14.314], [-10.288, -3.801, 14.462], [-1.532, -0.91, 14.455], [-7.54, -4.706, 14.57], [-7.222, -1.799, 14.348], [-13.408, -5.844, 14.45], [-6.952, 1.071, 14.384], [-13.102, -2.959, 14.588], [-5.146, -1.734, 14.466], [-11.285, -5.765, 14.692], [-3.253, 1.967, 14.508], [-9.332, -1.892, 14.714], [-5.871, 0.938, 15.025], [-11.994, -3.119, 15.225], [-1.351, 0.099, 15.242], [-7.177, -3.629, 15.148], [-16.608, -1.052, 17.586], [-16.623, -3.808, 17.506], [-19.132, -2.687, 17.582], [-19.089, -5.36, 17.574], [-21.58, -4.238, 17.568], [-21.582, -6.987, 17.515], [-24.068, -5.803, 17.569], [-24.02, -8.5, 17.593], [-26.53, -7.295, 17.519], [-14.233, -2.256, 17.581], [-15.051, -3.652, 19.639], [-17.506, -2.496, 19.61], [-17.475, -5.2, 19.625], [-19.964, -4.056, 19.635], [-19.972, -6.795, 19.623], [-22.412, -5.623, 19.605], [-22.393, -8.337, 19.636], [-24.901, -7.176, 19.63], [-24.874, -9.907, 19.638], [-15.031, -0.904, 19.634], [-16.678, -1.073, 21.793], [-16.667, -3.806, 21.793], [-19.136, -2.635, 21.793], [-19.126, -5.368, 21.793], [-21.595, -4.196, 21.793], [-21.584, -6.93, 21.793], [-24.054, -5.758, 21.793], [-24.043, -8.491, 21.793], [-26.512, -7.32, 21.793], [-14.208, -2.244, 21.793], [-15.024, -3.676, 23.949], [-17.494, -2.504, 23.949], [-17.483, -5.238, 23.949], [-19.952, -4.066, 23.949], [-19.942, -6.799, 23.949], [-22.411, -5.628, 23.949], [-22.4, -8.361, 23.949], [-24.869, -7.19, 23.949], [-24.859, -9.923, 23.949], [-15.035, -0.943, 23.949]]}, "structure_relaxed_by_DFT": {"cell_angstrom": [[-2.48, 3.904, 0.0], [-12.293, -7.809, 0.0], [0.0, 0.0, 29.449]], "elements": ["O", "O", "O", "O", "Mg", "Mg", "C", "C", "Mg", "Mg", "O", "O", "C", "C", "O", "O", "O", "O", "O", "O", "O", "O", "O", "O", "Mg", "Mg", "C", "C", "Mg", "Mg", "C", "C", "O", "O", "O", "O", "O", "O", "O", "O", "O", "O", "O", "O", "Mg", "Mg", "C", "C", "Mg", "Mg", "C", "C", "O", "O", "O", "O", "O", "O", "O", "O", "O", "O", "O", "O", "Mg", "Mg", "C", "C", "Mg", "Mg", "C", "C", "O", "O", "O", "O", "O", "O", "O", "O", "Os", "Os", "Os", "Os", "Os", "Os", "Os", "Os", "Os", "Os", "Os", "Os", "Os", "Os", "Os", "Os", "Os", "Os", "Os", "Os", "Os", "Os", "Os", "Os", "Os", "Os", "Os", "Os", "Os", "Os", "Os", "Os", "Os", "Os", "Os", "Os", "Os", "Os", "Os", "Os"], "positions_angstrom": [[-5.08, 0.361, 5.5], [-11.227, -3.544, 5.5], [-1.242, 1.107, 5.5], [-7.388, -2.798, 5.5], [-6.741, 1.158, 6.334], [-12.888, -2.746, 6.334], [-4.025, 0.232, 6.169], [-10.171, -3.673, 6.169], [-1.225, -0.736, 6.333], [-7.371, -4.64, 6.333], [-7.746, -0.684, 6.12], [-13.892, -4.589, 6.12], [-7.056, -1.788, 6.169], [-13.202, -5.692, 6.169], [-3.32, -0.862, 6.12], [-9.466, -4.767, 6.12], [-6.007, -1.824, 6.952], [-12.153, -5.728, 6.952], [-3.612, 1.196, 6.953], [-9.758, -2.708, 6.953], [-1.302, -0.053, 8.246], [-7.448, -3.957, 8.246], [-6.155, 0.797, 8.247], [-12.302, -3.108, 8.247], [-3.045, 0.823, 8.938], [-9.191, -3.082, 8.938], [-0.252, -0.156, 8.981], [-6.398, -4.06, 8.981], [-6.103, -1.153, 8.938], [-12.25, -5.058, 8.938], [-5.802, 1.791, 8.982], [-11.948, -2.114, 8.982], [-4.01, -1.031, 8.958], [-10.156, -4.935, 8.958], [-2.045, 2.665, 8.958], [-8.191, -1.239, 8.958], [-4.763, 1.694, 9.723], [-10.909, -2.211, 9.723], [-6.044, -3.079, 9.723], [-12.191, -6.983, 9.723], [-2.403, 0.45, 10.93], [-8.598, -3.468, 10.94], [-6.204, -0.438, 10.9], [-12.312, -4.336, 10.978], [-7.943, 0.447, 11.651], [-14.078, -3.473, 11.72], [-5.161, -0.534, 11.641], [-11.292, -4.443, 11.75], [-2.376, -1.506, 11.651], [-8.528, -5.417, 11.726], [-2.071, 1.417, 11.705], [-8.248, -2.487, 11.688], [-2.758, 2.502, 11.704], [-8.948, -1.407, 11.718], [-4.471, -1.616, 11.646], [-10.61, -5.537, 11.772], [-1.052, 1.301, 12.485], [-7.199, -2.577, 12.42], [-4.81, 0.455, 12.381], [-10.942, -3.465, 12.51], [-7.394, 0.093, 13.596], [-13.524, -3.902, 13.738], [-2.528, -0.834, 13.59], [-8.558, -4.692, 13.746], [-4.215, 0.091, 14.333], [-10.262, -3.844, 14.504], [-1.549, -0.913, 14.414], [-7.519, -4.691, 14.512], [-7.234, -1.78, 14.343], [-13.435, -5.82, 14.491], [-6.972, 1.078, 14.321], [-13.094, -2.963, 14.504], [-5.17, -1.731, 14.363], [-11.286, -5.776, 14.612], [-3.282, 1.955, 14.447], [-9.323, -1.879, 14.666], [-5.912, 0.947, 14.995], [-11.996, -3.133, 15.148], [-1.348, 0.089, 15.198], [-7.169, -3.616, 15.105], [-16.609, -1.074, 17.499], [-16.618, -3.809, 17.435], [-19.113, -2.686, 17.505], [-19.1, -5.367, 17.481], [-21.555, -4.227, 17.482], [-21.591, -6.992, 17.43], [-24.068, -5.806, 17.484], [-24.053, -8.503, 17.497], [-26.527, -7.299, 17.446], [-14.212, -2.236, 17.495], [-15.028, -3.664, 19.541], [-17.494, -2.484, 19.517], [-17.481, -5.221, 19.533], [-19.956, -4.066, 19.525], [-19.951, -6.8, 19.526], [-22.401, -5.619, 19.502], [-22.418, -8.354, 19.538], [-24.877, -7.187, 19.53], [-24.862, -9.893, 19.548], [-15.05, -0.924, 19.531], [-16.669, -1.084, 21.65], [-16.658, -3.817, 21.65], [-19.128, -2.646, 21.65], [-19.117, -5.379, 21.65], [-21.586, -4.207, 21.65], [-21.575, -6.94, 21.65], [-24.045, -5.769, 21.65], [-24.034, -8.502, 21.65], [-26.503, -7.331, 21.65], [-14.2, -2.255, 21.65], [-15.016, -3.687, 23.805], [-17.485, -2.515, 23.805], [-17.474, -5.248, 23.805], [-19.944, -4.077, 23.805], [-19.933, -6.81, 23.805], [-22.402, -5.639, 23.805], [-22.391, -8.372, 23.805], [-24.861, -7.201, 23.805], [-24.85, -9.934, 23.805], [-15.026, -0.954, 23.805]]}, "run_times": ["search of a film's placings with PET-MAD (120 atoms): 110 s on 16 vCPUs (AMD EPYC).", "r²SCAN+rVV10 relaxation of a slab, 5 runs (40 to 120 atoms): 50 to 276 s each on 16 vCPUs (AMD EPYC, Intel Xeon).", "r²SCAN+rVV10 levels of a slab (120 atoms): 93 s on 16 vCPUs (AMD EPYC)."]}